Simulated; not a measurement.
{"material": "amorphous Ti₀.₆Al₀.₄O₁.₈ on Ge", "family": "amorphous insulators on silicon, germanium and other cubic channels", "design": {"channel": "Ge", "host": "Ti", "guest": "Al", "share": 0.4, "nitrogen": 0}, "what": "one periodic stack of amorphous Ti₀.₆Al₀.₄O₁.₈ and Ge(001), with two interfaces", "formula": "Al20Ti30Ge88O106", "method": "A stack is periodic, with two abrupt interfaces on Ge(001), and has no native oxide, interlayer, hydrogen or fixed charge. The insulator has just enough extra anions to take the electrons of the faces' cut bonds. The insulator was melted and quenched between the faces by the learned potential PET-MAD, with every mass set to 25 u, under restraints that keep the channel whole, its back bonds free of anions, the anions apart and the film unpolarised. Then r²SCAN relaxed it for up to about eight steps at one k-point, with the channel's inner planes held, and lined up the two sides by the potentials at their atoms. The insulator's edges are medians over 6 cells of the glass alone, which PET-MAD quenched and r²SCAN relaxed. They are from PBE0 with 1/ε∞ of exact exchange, in one snapshot of PET-MAD's zero-point and 300 K vibrations. The channel's edges are HSE06's at r²SCAN's lattice, with the valence edge raised as spin–orbit coupling raises r²SCAN's. The code is our DFT code, but for the channel's lattice and spin–orbit shift and the glass's ε∞, which are VASP's.", "check_against_measurements": {"summary": "This method failed its check, against internal photoemission from one group on 12 channels and photoemission from seven groups on silicon. Between channels, a change in the insulator's conduction edge over the channel's valence edge was 0.68 eV off (root mean square), where 0.5 was allowed and predicting no change gives 0.70. A change of insulator was 0.69 eV off for electrons, against 0.64, and 0.87 for holes, against 0.92. Without silica, both were about twice as far off as predicting no change. Against internal photoemission, the conduction edges of insulators other than silica lay 0.5 eV too low on silicon, on average, and 0.5 eV too high on germanium. Barriers for holes were 0.7 eV too high on average, and Al₂O₃'s and HfO₂'s on silicon 0.9 to 2.3 eV too high. Nine of the alloy channels weren't compared, SiGe among them. The channel's gap, which the barrier for electrons subtracts, is unchecked, as are the density, the permittivity and the bonds.", "properties": {}}, "caveats": ["The potential feels no long-range field, and it sets where the ions near the interface end up, and so the interface's dipole. Melting eight pairs again in r²SCAN moved their mean barriers by up to 0.7 eV, and the standard errors leave that out.", "A stack has a gap if r²SCAN gives it over 0.3 eV at its one k-point. The others are averaged in, and the mean is unsound if they are the majority.", "By our own rule, a cell is partly crystallised if its cations' strongest Bragg peak is over half a perfect crystal's. Glassy ones have 0.15 to 0.4 of it, and some lie between.", "The hybrid's gaps of these glasses can miss those of real films by about 2 eV either way. Silica's is 9.9 eV against a measured 8.9 (Afanas'ev and Stesmans, 2000)."], "this_stack": {"electron_barrier_ev": 1.449, "hole_barrier_ev": 3.279, "r2scan_gap_at_one_k_point_ev": 0.757}, "mean_of_all_stacks": {"electron_barrier_ev": 1.26, "hole_barrier_ev": 3.468, "percent_with_a_gap": 100.0}, "partly_crystallised": false, "strongest_bragg_peak_of_the_cations": 0.205, "mean_atom_of_the_channel_faces": {"bonds_to_insulator_anions": 2.0, "bonds_to_insulator_cations": 0.062, "bonds_along_the_face": 0.0, "share_with_under_four_bonds": 0.0}, "largest_force_left_ev_angstrom": 0.068, "quench_ps": 13.8, "structure_from_learned_potential": {"lattice_angstrom": [[11.361, 0.0, 0.0], [0.0, 11.361, 0.0], [0.0, 0.0, 31.81]], "sites_fractional": [["Ge", 0.055, 0.9968, 0.4553], ["Ge", 0.2454, 0.2328, 0.4467], ["Ge", 0.0254, 0.5086, 0.4432], ["Ge", 0.2477, 0.723, 0.4465], ["Ge", 0.5327, 0.9969, 0.4433], ["Ge", 0.7318, 0.2094, 0.4489], ["Ge", 0.5156, 0.5147, 0.4542], ["Ge", 0.7317, 0.7286, 0.4516], ["Ge", 0.1266, 0.3616, 0.4008], ["Ge", 0.3822, 0.1147, 0.4039], ["Ge", 0.1414, 0.8666, 0.4018], ["Ge", 0.387, 0.6174, 0.4028], ["Ge", 0.6232, 0.3659, 0.4083], ["Ge", 0.8887, 0.1071, 0.4089], ["Ge", 0.6397, 0.8638, 0.3987], ["Ge", 0.8767, 0.6247, 0.4056], ["Ge", 0.9954, 0.242, 0.3589], ["Ge", 0.2541, 0.0004, 0.3575], ["Ge", 0.9989, 0.7511, 0.3592], ["Ge", 0.2525, 0.4968, 0.3588], ["Ge", 0.4996, 0.2496, 0.3596], ["Ge", 0.7594, 0.9991, 0.3582], ["Ge", 0.5009, 0.7484, 0.3572], ["Ge", 0.748, 0.4969, 0.3613], ["Ge", 0.125, 0.125, 0.3125], ["Ge", 0.375, 0.375, 0.3125], ["Ge", 0.125, 0.625, 0.3125], ["Ge", 0.375, 0.875, 0.3125], ["Ge", 0.625, 0.125, 0.3125], ["Ge", 0.875, 0.375, 0.3125], ["Ge", 0.625, 0.625, 0.3125], ["Ge", 0.875, 0.875, 0.3125], ["Ge", 0.0, 0.0, 0.2679], ["Ge", 0.25, 0.25, 0.2679], ["Ge", 0.0, 0.5, 0.2679], ["Ge", 0.25, 0.75, 0.2679], ["Ge", 0.5, 0.0, 0.2679], ["Ge", 0.75, 0.25, 0.2679], ["Ge", 0.5, 0.5, 0.2679], ["Ge", 0.75, 0.75, 0.2679], ["Ge", 0.125, 0.375, 0.2232], ["Ge", 0.375, 0.125, 0.2232], ["Ge", 0.125, 0.875, 0.2232], ["Ge", 0.375, 0.625, 0.2232], ["Ge", 0.625, 0.375, 0.2232], ["Ge", 0.875, 0.125, 0.2232], ["Ge", 0.625, 0.875, 0.2232], ["Ge", 0.875, 0.625, 0.2232], ["Ge", 0.0, 0.25, 0.1786], ["Ge", 0.25, 0.0, 0.1786], ["Ge", 0.0, 0.75, 0.1786], ["Ge", 0.25, 0.5, 0.1786], ["Ge", 0.5, 0.25, 0.1786], ["Ge", 0.75, 0.0, 0.1786], ["Ge", 0.5, 0.75, 0.1786], ["Ge", 0.75, 0.5, 0.1786], ["Ge", 0.125, 0.125, 0.1339], ["Ge", 0.375, 0.375, 0.1339], ["Ge", 0.125, 0.625, 0.1339], ["Ge", 0.375, 0.875, 0.1339], ["Ge", 0.625, 0.125, 0.1339], ["Ge", 0.875, 0.375, 0.1339], ["Ge", 0.625, 0.625, 0.1339], ["Ge", 0.875, 0.875, 0.1339], ["Ge", 0.9968, 0.0077, 0.0867], ["Ge", 0.2455, 0.2539, 0.0856], ["Ge", 0.0045, 0.4958, 0.0904], ["Ge", 0.2504, 0.7547, 0.0898], ["Ge", 0.4908, 0.0073, 0.0901], ["Ge", 0.743, 0.2589, 0.0867], ["Ge", 0.4962, 0.5061, 0.086], ["Ge", 0.7432, 0.757, 0.0901], ["Ge", 0.1233, 0.3829, 0.0388], ["Ge", 0.3735, 0.1301, 0.0415], ["Ge", 0.1352, 0.8865, 0.0458], ["Ge", 0.3739, 0.6401, 0.0419], ["Ge", 0.6233, 0.3924, 0.038], ["Ge", 0.8695, 0.1369, 0.0411], ["Ge", 0.6142, 0.8845, 0.0469], ["Ge", 0.8789, 0.6304, 0.0534], ["Ge", 0.9575, 0.2969, 0.9963], ["Ge", 0.2618, 0.993, 0.9945], ["Ge", 0.0182, 0.7393, 0.0115], ["Ge", 0.2278, 0.5413, 0.9975], ["Ge", 0.516, 0.2373, 0.9964], ["Ge", 0.7182, 0.0233, 0.002], ["Ge", 0.4812, 0.7859, 0.9955], ["Ge", 0.77, 0.5276, 0.0001], ["Ti", 0.2556, 0.26, 0.6745], ["O", 0.356, 0.4213, 0.8795], ["O", 0.6218, 0.1305, 0.9804], ["O", 0.314, 0.7385, 0.8984], ["O", 0.9302, 0.3534, 0.5673], ["O", 0.5232, 0.8894, 0.8692], ["Ti", 0.964, 0.2094, 0.6993], ["O", 0.2007, 0.7674, 0.8165], ["O", 0.4502, 0.2228, 0.745], ["Al", 0.2397, 0.3692, 0.778], ["O", 0.2602, 0.3829, 0.7228], ["O", 0.1107, 0.639, 0.9846], ["O", 0.6077, 0.5086, 0.7935], ["O", 0.936, 0.8054, 0.9714], ["O", 0.1811, 0.0436, 0.9531], ["O", 0.7348, 0.6847, 0.6179], ["Ti", 0.4666, 0.0654, 0.7498], ["Ti", 0.4045, 0.2679, 0.8939], ["O", 0.2734, 0.5893, 0.6681], ["O", 0.7616, 0.125, 0.5745], ["Ti", 0.3735, 0.0293, 0.5805], ["Ti", 0.9333, 0.2287, 0.8929], ["O", 0.4581, 0.7977, 0.7898], ["O", 0.1352, 0.6863, 0.7503], ["O", 0.752, 0.6385, 0.9615], ["O", 0.1217, 0.9798, 0.7726], ["O", 0.4901, 0.4544, 0.7108], ["O", 0.5711, 0.6777, 0.7297], ["O", 0.0164, 0.2221, 0.6393], ["Ti", 0.0284, 0.491, 0.8414], ["Ti", 0.6676, 0.7014, 0.6725], ["O", 0.2617, 0.9407, 0.5549], ["O", 0.9284, 0.8288, 0.6003], ["Al", 0.0954, 0.0958, 0.6219], ["Ti", 0.9481, 0.9315, 0.8615], ["O", 0.1531, 0.1205, 0.4754], ["Al", 0.4458, 0.0236, 0.8427], ["Al", 0.2314, 0.8312, 0.8647], ["O", 0.4461, 0.2748, 0.9492], ["O", 0.2705, 0.7584, 0.4983], ["O", 0.0706, 0.0962, 0.5694], ["O", 0.2938, 0.5264, 0.9486], ["O", 0.5289, 0.7628, 0.944], ["O", 0.1084, 0.9082, 0.8811], ["O", 0.904, 0.5898, 0.8473], ["O", 0.7098, 0.5525, 0.6934], ["Al", 0.1651, 0.8043, 0.5351], ["O", 0.9571, 0.8401, 0.8135], ["O", 0.8543, 0.0972, 0.6783], ["O", 0.1438, 0.6074, 0.4454], ["Ti", 0.2848, 0.5656, 0.892], ["O", 0.2462, 0.1243, 0.637], ["O", 0.5023, 0.8895, 0.482], ["O", 0.9141, 0.1934, 0.757], ["O", 0.3591, 0.597, 0.8335], ["Ti", 0.8058, 0.3054, 0.7668], ["O", 0.1566, 0.492, 0.7985], ["O", 0.3749, 0.8961, 0.9701], ["O", 0.6213, 0.1248, 0.7157], ["Ti", 0.8024, 0.7894, 0.9427], ["O", 0.8299, 0.6005, 0.5536], ["Ti", 0.804, 0.2612, 0.5521], ["O", 0.1703, 0.3309, 0.5586], ["O", 0.7134, 0.8602, 0.8015], ["O", 0.5126, 0.1492, 0.8685], ["O", 0.7426, 0.8288, 0.6982], ["Ti", 0.5368, 0.3105, 0.6071], ["Al", 0.345, 0.5046, 0.7065], ["O", 0.68, 0.3561, 0.5692], ["O", 0.3824, 0.9532, 0.6352], ["Al", 0.5104, 0.9055, 0.6593], ["O", 0.6279, 0.1022, 0.468], ["Ti", 0.5391, 0.2896, 0.7033], ["Ti", 0.9898, 0.5588, 0.5429], ["O", 0.8275, 0.0304, 0.8411], ["O", 0.0765, 0.526, 0.594], ["O", 0.4239, 0.2842, 0.6604], ["Ti", 0.7278, 0.0209, 0.6935], ["Ti", 0.7287, 0.5132, 0.5917], ["Al", 0.311, 0.3015, 0.5391], ["O", 0.1333, 0.5598, 0.8787], ["O", 0.7963, 0.661, 0.7702], ["O", 0.1271, 0.1846, 0.7115], ["O", 0.3427, 0.6235, 0.745], ["O", 0.5625, 0.0263, 0.7997], ["Al", 0.2446, 0.6305, 0.7916], ["Ti", 0.7298, 0.041, 0.7981], ["Ti", 0.7678, 0.5752, 0.8155], ["Ti", 0.4528, 0.5523, 0.5618], ["O", 0.7994, 0.2598, 0.4947], ["O", 0.0424, 0.6948, 0.5273], ["Al", 0.6424, 0.0356, 0.589], ["Ti", 0.5885, 0.7963, 0.8272], ["O", 0.5267, 0.7544, 0.6561], ["Ti", 0.5819, 0.8358, 0.5292], ["Al", 0.6107, 0.5218, 0.7375], ["O", 0.5666, 0.5143, 0.6042], ["Al", 0.1943, 0.6202, 0.6169], ["O", 0.5028, 0.9223, 0.7156], ["O", 0.5269, 0.7044, 0.5492], ["O", 0.4214, 0.3673, 0.5702], ["O", 0.2746, 0.1824, 0.8891], ["O", 0.6457, 0.3141, 0.6551], ["Ti", 0.0762, 0.8275, 0.7756], ["Ti", 0.0706, 0.354, 0.5989], ["Al", 0.1772, 0.0561, 0.8978], ["O", 0.9635, 0.8242, 0.7327], ["Ti", 0.2108, 0.1055, 0.7621], ["O", 0.0928, 0.7029, 0.6591], ["Ti", 0.8192, 0.8172, 0.7522], ["O", 0.6532, 0.6651, 0.8474], ["O", 0.7946, 0.9904, 0.7487], ["O", 0.862, 0.4137, 0.9803], ["O", 0.1673, 0.7631, 0.5898], ["O", 0.9866, 0.2413, 0.9467], ["Al", 0.1974, 0.6998, 0.6996], ["O", 0.5276, 0.1579, 0.5956], ["O", 0.1851, 0.233, 0.7924], ["O", 0.6804, 0.3661, 0.7318], ["O", 0.7046, 0.8897, 0.5704], ["O", 0.3144, 0.3174, 0.4843], ["O", 0.1932, 0.3641, 0.6427], ["O", 0.3167, 0.5845, 0.5829], ["O", 0.7077, 0.2126, 0.8052], ["O", 0.8866, 0.3496, 0.7037], ["Ti", 0.4712, 0.4689, 0.829], ["Al", 0.7591, 0.4071, 0.6784], ["Ti", 0.8083, 0.7678, 0.5742], ["O", 0.7755, 0.2333, 0.8886], ["O", 0.3526, 0.0512, 0.7952], ["O", 0.9946, 0.4697, 0.4951], ["O", 0.7339, 0.9262, 0.9593], ["O", 0.6356, 0.9866, 0.6435], ["Al", 0.6469, 0.2389, 0.8576], ["O", 0.6399, 0.6068, 0.4619], ["O", 0.9991, 0.3524, 0.8645], ["O", 0.512, 0.9665, 0.5618], ["Al", 0.4249, 0.8454, 0.9128], ["O", 0.8491, 0.4274, 0.7979], ["O", 0.2875, 0.8291, 0.7016], ["Al", 0.1715, 0.0605, 0.5315], ["O", 0.7363, 0.7919, 0.5029], ["O", 0.113, 0.9551, 0.6491], ["Ti", 0.4416, 0.7687, 0.7354], ["O", 0.3859, 0.3865, 0.7956], ["O", 0.8182, 0.4594, 0.6304], ["O", 0.5595, 0.3646, 0.8632], ["O", 0.3244, 0.9585, 0.8781], ["Al", 0.2634, 0.9727, 0.6723], ["O", 0.4589, 0.507, 0.5048], ["O", 0.8585, 0.833, 0.8917], ["O", 0.0227, 0.0965, 0.8804], ["O", 0.0866, 0.9329, 0.5061], ["O", 0.3091, 0.1464, 0.5447], ["Al", 0.0646, 0.8208, 0.6262], ["O", 0.3157, 0.0647, 0.7153]]}, "structure_after_r2scan": {"lattice_angstrom": [[11.361, 0.0, 0.0], [0.0, 11.361, 0.0], [0.0, 0.0, 31.81]], "sites_fractional": [["Ge", 0.0496, 0.997, 0.452], ["Ge", 0.2397, 0.2324, 0.4447], ["Ge", 0.0254, 0.5082, 0.4416], ["Ge", 0.2422, 0.72, 0.4453], ["Ge", 0.5278, 0.9982, 0.4405], ["Ge", 0.7262, 0.2089, 0.4465], ["Ge", 0.5141, 0.5128, 0.4519], ["Ge", 0.7286, 0.7266, 0.4502], ["Ge", 0.1233, 0.3615, 0.3993], ["Ge", 0.3775, 0.1154, 0.4032], ["Ge", 0.1382, 0.8643, 0.4009], ["Ge", 0.3854, 0.6189, 0.4027], ["Ge", 0.6205, 0.365, 0.407], ["Ge", 0.884, 0.1084, 0.4081], ["Ge", 0.637, 0.8638, 0.3981], ["Ge", 0.8776, 0.6252, 0.4054], ["Ge", 0.9938, 0.2405, 0.3575], ["Ge", 0.2517, 0.9986, 0.3566], ["Ge", 0.9972, 0.7502, 0.358], ["Ge", 0.2521, 0.4972, 0.3581], ["Ge", 0.4978, 0.2482, 0.3583], ["Ge", 0.758, 0.9977, 0.3572], ["Ge", 0.4998, 0.7474, 0.3563], ["Ge", 0.7475, 0.4972, 0.3606], ["Ge", 0.125, 0.125, 0.3125], ["Ge", 0.375, 0.375, 0.3125], ["Ge", 0.125, 0.625, 0.3125], ["Ge", 0.375, 0.875, 0.3125], ["Ge", 0.625, 0.125, 0.3125], ["Ge", 0.875, 0.375, 0.3125], ["Ge", 0.625, 0.625, 0.3125], ["Ge", 0.875, 0.875, 0.3125], ["Ge", 0.0, 0.0, 0.2679], ["Ge", 0.25, 0.25, 0.2679], ["Ge", 0.0, 0.5, 0.2679], ["Ge", 0.25, 0.75, 0.2679], ["Ge", 0.5, 0.0, 0.2679], ["Ge", 0.75, 0.25, 0.2679], ["Ge", 0.5, 0.5, 0.2679], ["Ge", 0.75, 0.75, 0.2679], ["Ge", 0.125, 0.375, 0.2232], ["Ge", 0.375, 0.125, 0.2232], ["Ge", 0.125, 0.875, 0.2232], ["Ge", 0.375, 0.625, 0.2232], ["Ge", 0.625, 0.375, 0.2232], ["Ge", 0.875, 0.125, 0.2232], ["Ge", 0.625, 0.875, 0.2232], ["Ge", 0.875, 0.625, 0.2232], ["Ge", 0.0, 0.25, 0.1786], ["Ge", 0.25, 0.0, 0.1786], ["Ge", 0.0, 0.75, 0.1786], ["Ge", 0.25, 0.5, 0.1786], ["Ge", 0.5, 0.25, 0.1786], ["Ge", 0.75, 0.0, 0.1786], ["Ge", 0.5, 0.75, 0.1786], ["Ge", 0.75, 0.5, 0.1786], ["Ge", 0.125, 0.125, 0.1339], ["Ge", 0.375, 0.375, 0.1339], ["Ge", 0.125, 0.625, 0.1339], ["Ge", 0.375, 0.875, 0.1339], ["Ge", 0.625, 0.125, 0.1339], ["Ge", 0.875, 0.375, 0.1339], ["Ge", 0.625, 0.625, 0.1339], ["Ge", 0.875, 0.875, 0.1339], ["Ge", 0.9968, 0.0081, 0.0871], ["Ge", 0.2453, 0.2535, 0.086], ["Ge", 0.0043, 0.4957, 0.0904], ["Ge", 0.2501, 0.7553, 0.09], ["Ge", 0.4906, 0.0063, 0.0901], ["Ge", 0.743, 0.2585, 0.0866], ["Ge", 0.4967, 0.5055, 0.0862], ["Ge", 0.7433, 0.7565, 0.0906], ["Ge", 0.1227, 0.3817, 0.0382], ["Ge", 0.3723, 0.129, 0.0411], ["Ge", 0.1332, 0.8859, 0.0454], ["Ge", 0.3739, 0.6401, 0.0418], ["Ge", 0.6228, 0.3914, 0.0373], ["Ge", 0.8696, 0.1362, 0.0405], ["Ge", 0.6141, 0.8824, 0.0466], ["Ge", 0.8785, 0.6305, 0.0532], ["Ge", 0.9575, 0.2956, 0.9959], ["Ge", 0.2615, 0.9915, 0.9944], ["Ge", 0.0182, 0.7376, 0.0112], ["Ge", 0.2266, 0.5417, 0.9985], ["Ge", 0.5154, 0.2349, 0.9962], ["Ge", 0.7164, 0.0226, 0.0029], ["Ge", 0.4804, 0.7862, 0.995], ["Ge", 0.772, 0.5247, 0.0004], ["Ti", 0.2385, 0.2581, 0.6725], ["O", 0.3539, 0.4187, 0.8798], ["O", 0.6209, 0.1283, 0.9801], ["O", 0.3129, 0.736, 0.8975], ["O", 0.9172, 0.3483, 0.5662], ["O", 0.5222, 0.8837, 0.8676], ["Ti", 0.949, 0.2033, 0.6978], ["O", 0.1975, 0.7655, 0.8155], ["O", 0.4366, 0.2173, 0.7431], ["Al", 0.2292, 0.3648, 0.7767], ["O", 0.2459, 0.3808, 0.7215], ["O", 0.1101, 0.6379, 0.9841], ["O", 0.5895, 0.5108, 0.7902], ["O", 0.9382, 0.8047, 0.9704], ["O", 0.1811, 0.043, 0.9528], ["O", 0.724, 0.6798, 0.613], ["Ti", 0.4554, 0.0601, 0.7477], ["Ti", 0.4025, 0.2633, 0.8928], ["O", 0.2571, 0.5889, 0.6667], ["O", 0.7482, 0.1188, 0.5723], ["Ti", 0.3596, 0.0279, 0.5789], ["Ti", 0.9292, 0.2272, 0.8917], ["O", 0.4538, 0.7908, 0.789], ["O", 0.125, 0.6831, 0.7493], ["O", 0.7518, 0.6375, 0.9622], ["O", 0.1089, 0.9756, 0.7711], ["O", 0.4735, 0.4525, 0.7077], ["O", 0.5552, 0.6765, 0.7248], ["O", 0.0049, 0.2203, 0.6379], ["Ti", 0.0318, 0.4918, 0.843], ["Ti", 0.652, 0.6946, 0.666], ["O", 0.2471, 0.9404, 0.5532], ["O", 0.9159, 0.826, 0.5952], ["Al", 0.081, 0.0939, 0.6194], ["Ti", 0.9449, 0.9292, 0.8625], ["O", 0.1461, 0.1195, 0.4728], ["Al", 0.4414, 0.0178, 0.8406], ["Al", 0.2284, 0.8285, 0.8641], ["O", 0.4477, 0.2687, 0.9476], ["O", 0.2627, 0.7623, 0.4967], ["O", 0.057, 0.0959, 0.5669], ["O", 0.2935, 0.5246, 0.9493], ["O", 0.5265, 0.7611, 0.9434], ["O", 0.1079, 0.9075, 0.8818], ["O", 0.9019, 0.5825, 0.8408], ["O", 0.693, 0.5478, 0.6898], ["Al", 0.1536, 0.8046, 0.5325], ["O", 0.9631, 0.8289, 0.8186], ["O", 0.8406, 0.0922, 0.6749], ["O", 0.1523, 0.5933, 0.4483], ["Ti", 0.2849, 0.5631, 0.8932], ["O", 0.2309, 0.1222, 0.6356], ["O", 0.4954, 0.8911, 0.4795], ["O", 0.8968, 0.182, 0.7541], ["O", 0.351, 0.5913, 0.8326], ["Ti", 0.7854, 0.2958, 0.7631], ["O", 0.1502, 0.4895, 0.7983], ["O", 0.3741, 0.8952, 0.9696], ["O", 0.6066, 0.123, 0.7119], ["Ti", 0.8017, 0.7881, 0.9439], ["O", 0.8203, 0.5959, 0.55], ["Ti", 0.7933, 0.2544, 0.5501], ["O", 0.1579, 0.3303, 0.5569], ["O", 0.7095, 0.8517, 0.7993], ["O", 0.5083, 0.1432, 0.8664], ["O", 0.7298, 0.8203, 0.6918], ["Ti", 0.5265, 0.3081, 0.6038], ["Al", 0.3289, 0.5035, 0.7048], ["O", 0.6683, 0.3493, 0.5672], ["O", 0.3669, 0.9511, 0.6334], ["Al", 0.4947, 0.9003, 0.6567], ["O", 0.6219, 0.1032, 0.4656], ["Ti", 0.5214, 0.2867, 0.7007], ["Ti", 0.9809, 0.5596, 0.5393], ["O", 0.8265, 0.023, 0.8369], ["O", 0.064, 0.5256, 0.5912], ["O", 0.407, 0.2791, 0.6585], ["Ti", 0.7121, 0.0183, 0.6898], ["Ti", 0.7207, 0.5075, 0.5881], ["Al", 0.2985, 0.3001, 0.5376], ["O", 0.131, 0.5613, 0.8807], ["O", 0.7788, 0.6506, 0.7661], ["O", 0.1134, 0.1804, 0.71], ["O", 0.3326, 0.6194, 0.7444], ["O", 0.5541, 0.0173, 0.797], ["Al", 0.2379, 0.628, 0.791], ["Ti", 0.7237, 0.0318, 0.7955], ["Ti", 0.7586, 0.5671, 0.8126], ["Ti", 0.4422, 0.5511, 0.5592], ["O", 0.7886, 0.2604, 0.4933], ["O", 0.0316, 0.696, 0.5229], ["Al", 0.6272, 0.0317, 0.5865], ["Ti", 0.5849, 0.7883, 0.8263], ["O", 0.5138, 0.7512, 0.6494], ["Ti", 0.5688, 0.8342, 0.5266], ["Al", 0.5944, 0.5204, 0.7344], ["O", 0.5582, 0.5123, 0.6005], ["Al", 0.1818, 0.6189, 0.6145], ["O", 0.4899, 0.9167, 0.7129], ["O", 0.5136, 0.702, 0.546], ["O", 0.4091, 0.3657, 0.5684], ["O", 0.2712, 0.1792, 0.8876], ["O", 0.6299, 0.3117, 0.6525], ["Ti", 0.0662, 0.8221, 0.7762], ["Ti", 0.0577, 0.3532, 0.597], ["Al", 0.1732, 0.0546, 0.8977], ["O", 0.9461, 0.818, 0.7349], ["Ti", 0.1998, 0.1004, 0.7606], ["O", 0.076, 0.7022, 0.6566], ["Ti", 0.7971, 0.8066, 0.7464], ["O", 0.6501, 0.6574, 0.8465], ["O", 0.7744, 0.9804, 0.7441], ["O", 0.8652, 0.414, 0.9794], ["O", 0.1534, 0.7606, 0.587], ["O", 0.9813, 0.2401, 0.9454], ["Al", 0.1791, 0.7, 0.6973], ["O", 0.5143, 0.1551, 0.5926], ["O", 0.1733, 0.2288, 0.7905], ["O", 0.6616, 0.3628, 0.7292], ["O", 0.6897, 0.8874, 0.568], ["O", 0.3044, 0.3173, 0.4832], ["O", 0.1796, 0.3655, 0.6411], ["O", 0.3053, 0.5825, 0.5809], ["O", 0.6939, 0.2016, 0.8023], ["O", 0.8678, 0.3417, 0.702], ["Ti", 0.4617, 0.4636, 0.827], ["Al", 0.7436, 0.4032, 0.6757], ["Ti", 0.7953, 0.7655, 0.5689], ["O", 0.7718, 0.228, 0.8851], ["O", 0.3437, 0.0453, 0.7935], ["O", 0.9851, 0.467, 0.4929], ["O", 0.7343, 0.9249, 0.9602], ["O", 0.6184, 0.9834, 0.6406], ["Al", 0.6409, 0.2331, 0.8551], ["O", 0.6413, 0.6011, 0.4591], ["O", 0.9956, 0.3503, 0.8625], ["O", 0.4965, 0.963, 0.5597], ["Al", 0.4233, 0.8436, 0.912], ["O", 0.8191, 0.4152, 0.7958], ["O", 0.2716, 0.8267, 0.6994], ["Al", 0.1585, 0.0599, 0.5291], ["O", 0.7279, 0.7875, 0.5025], ["O", 0.0976, 0.9527, 0.6464], ["Ti", 0.428, 0.7646, 0.735], ["O", 0.3743, 0.3794, 0.7948], ["O", 0.8069, 0.4556, 0.6283], ["O", 0.5542, 0.3589, 0.8604], ["O", 0.3243, 0.954, 0.8768], ["Al", 0.248, 0.9697, 0.6703], ["O", 0.4571, 0.503, 0.5027], ["O", 0.8522, 0.8323, 0.892], ["O", 0.018, 0.0945, 0.8798], ["O", 0.0745, 0.9335, 0.5033], ["O", 0.2958, 0.1452, 0.5431], ["Al", 0.0495, 0.8187, 0.6229], ["O", 0.3019, 0.0594, 0.7138]]}, "definitions": "The barrier for holes is the channel's valence edge less the insulator's, and that for electrons is the insulator's conduction edge less the channel's. By our own rule, the glass's valence edge passes over one filled level for every 20 anions, which in oxides usually puts it 0.2 to 0.7 eV under the highest, and with nitrogen can put it further. Its conduction edge passes over up to as many empty levels that are spread over fewer than ten atoms.", "run_times": ["r²SCAN and HSE06 on the channel's crystal in our DFT code (8 atoms): 44 s on 16 vCPUs (Intel Xeon).", "melt, quench and vibrations of the glass with PET-MAD, 6 runs (112 atoms): 2,667 to 2,996 s each on 4 vCPUs (AMD EPYC).", "r²SCAN relaxation of the glass in our DFT code, 6 runs (112 atoms): 187 to 575 s each on 16 vCPUs (AMD EPYC, Intel Xeon).", "levels of the glass in our DFT code, once with HSE06 and twice with dielectric-dependent PBE0, 6 runs (112 atoms): 313 to 1,207 s each on 16 vCPUs (AMD EPYC, Intel Xeon).", "melt and quench of the insulator on the channel with PET-MAD, 10 runs (244 atoms): 1,110 to 1,631 s each on 16 vCPUs (AMD EPYC, Intel Xeon).", "r²SCAN relaxation of the stack in our DFT code, 10 runs (244 atoms): 225 to 374 s each on 16 vCPUs (AMD EPYC, Intel Xeon)."]}